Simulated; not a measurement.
{"formula": "C14H14CoN8O2", "space_group": "P2_1/c", "property": "relaxed structure and formation energy", "method": {"name": "r²SCAN+rVV10", "program": "dft", "known_error": "On molecular and organic crystals with hydrogen in our tests, none with a Hubbard U, it put 14 formation energies 0.1 eV per atom below their measured enthalpies, and made volumes 5% too small, on average. Its competing phases and elements may have used any of our builds. Put on one zero, their energies agreed within 0.13 meV per atom in nine of ten, but about one magnetic run in fifty ended in another state."}, "notes": ["The hull is built from a list of measured and predicted phases of these elements, in the same method. Most of those were relaxed by a learned potential and then loosely by DFT, which in a few left the potential's cell as it was.", "In our tests the cohesive energies of 22 transition metals missed by 0.4 eV per atom on average, and a compound carries its elements' errors in proportion.", "The formation energy leaves out zero-point energy, which matters with so much hydrogen.", "An organic compound can lie far above the hull and still keep, since its bonds change only over high barriers.", "The groups are judged by their atoms' distances, and leave out bonds to metals.", "A label such as C1 counts that element's sites, in the structure's order.", "The formation energy is relative to ferromagnetic fcc Co (lower in r²SCAN+rVV10 than its usual form), graphite, O₂ molecules, N₂ molecules and H₂ molecules.", "Our list of phases has no other structure of this formula, so none was compared.", "r²SCAN makes azides too stable beside N₂. In our tests without dispersion, 11 metal azides all came out below their measured formation enthalpies (Gray and Waddington, 1956, Proc. R. Soc. Lond. A 235, 106), by 0.5 to 1.1 eV for each N₃ group. So an azide can seem stable though the real one would release energy by giving off N₂.", "Without a U, the gap in r²SCAN+rVV10 of a compound with moments on an open d shell can be several times too narrow.", "r²SCAN+rVV10 can choose the wrong magnetic order, or give one to a crystal that really has none."], "structure": {"cell": {"a": 11.478, "b": 8.32, "c": 7.804, "beta": 94.16}, "sites": [["Co", "2a", 0, 0, 0], ["C", "4e", 0.1237, 0.1761, 0.5202], ["C", "4e", 0.2035, 0.0583, 0.4837], ["C", "4e", 0.2436, 0.1242, 0.9321], ["C", "4e", 0.3069, 0.1028, 0.4143], ["C", "4e", 0.328, 0.2336, 0.8914], ["C", "4e", 0.3732, 0.6921, 0.909], ["C", "4e", 0.3929, 0.52, 0.8626], ["O", "4e", 0.4757, 0.021, 0.2831], ["N", "4e", 0.0552, 0.6008, 0.2771], ["N", "4e", 0.0813, 0.7223, 0.215], ["N", "4e", 0.1107, 0.661, 0.6445], ["N", "4e", 0.1412, 0.1677, 0.9915], ["H", "4e", 0.0423, 0.1434, 0.5729], ["H", "4e", 0.1831, 0.5664, 0.0057], ["H", "4e", 0.2561, -0.0037, 0.915], ["H", "4e", 0.2906, 0.7325, 0.8443], ["H", "4e", 0.3651, 0.7044, 0.047], ["H", "4e", 0.4078, 0.1917, 0.84], ["H", "4e", 0.4442, 0.7333, 0.3692]], "relaxed_in": "r²SCAN+rVV10", "before_relaxation": {"source": "a measured one from the Crystallography Open Database", "space_group": "P2_1/c", "cell": {"a": 11.588, "b": 8.335, "c": 8.045, "beta": 93.22}, "sites": [["Co", "2a", 0, 0, 0], ["C", "4e", 0.1241, 0.175, 0.5176], ["C", "4e", 0.2026, 0.058, 0.4819], ["C", "4e", 0.242, 0.1275, 0.926], ["C", "4e", 0.305, 0.0998, 0.4125], ["C", "4e", 0.3252, 0.2368, 0.8868], ["C", "4e", 0.3713, 0.695, 0.9057], ["C", "4e", 0.3911, 0.5223, 0.8622], ["O", "4e", 0.4743, 0.0189, 0.2874], ["N", "4e", 0.0566, 0.6072, 0.2815], ["N", "4e", 0.082, 0.7259, 0.2158], ["N", "4e", 0.1104, 0.6581, 0.6435], ["N", "4e", 0.1406, 0.1689, 0.9879], ["H", "4e", 0.056, 0.1441, 0.5647], ["H", "4e", 0.1869, 0.5491, 0.0044], ["H", "4e", 0.2565, 0.0192, 0.9088], ["H", "4e", 0.2989, 0.7301, 0.8543], ["H", "4e", 0.3695, 0.7057, 0.0244], ["H", "4e", 0.3939, 0.2025, 0.8439], ["H", "4e", 0.4327, 0.7406, 0.3664]]}}, "values": {"formation_energy_eV_per_atom": -0.03, "energy_above_hull_meV_per_atom": 288, "cohesive_energy_eV_per_atom": 4.89, "band_gap_eV": 1.14, "gap_is_direct": true, "least_direct_gap_eV": 1.14, "density_g_per_cm3": 1.72, "volume_Å3_per_atom": 9.53, "magnetic_order": "antiferromagnetic", "kind_of_order_is_decided_in_this_method": true, "net_moment_μB_per_formula_unit": 0.0, "covalent_groups_of_non_metals_per_formula_unit": {"C7H7NO": 2, "N3": 2}, "dimensions_of_bonding": 2, "is_polar": false, "nearest_neighbours_Å": {"C–H": 1.08, "N–N": 1.17, "C–O": 1.22, "C–N": 1.34, "C–C": 1.38, "Co–N": 2.07}, "neighbours": {"Co": "6 N (2 at 2.07, 2 at 2.11 and 2 at 2.14 Å) [CoN₆ octahedron]", "C1 and C3": "1 H at 1.08 Å, 1 N at 1.34 Å and 1 C at 1.38 to 1.39 Å (N–C–C 123°)", "C2 and C5": "1 H at 1.08 Å and 2 C at 1.38 to 1.40 Å (C–C–C 119°)", "C4": "3 C (1 at 1.39, 1 at 1.40 and 1 at 1.50 Å)", "C6": "3 H at 1.09 Å and 1 C at 1.50 Å", "C7": "1 O at 1.22 Å and 2 C at 1.50 Å", "O": "1 C at 1.22 Å", "N1 and N3": "1 N at 1.17 to 1.18 Å and 1 Co at 2.07 to 2.11 Å (N–N–Co 126 to 143°)", "N2": "2 N at 1.17 and 1.18 Å (176° apart)", "N4": "2 C at 1.34 Å (118° apart) and 1 Co at 2.14 Å", "H1, H2, H3, H4, H5, H6 and H7": "1 C at 1.08 to 1.09 Å"}, "lowest_mixture_of_other_formulas": [{"formula": "C3H6N6", "space_group": "P2_1/c", "share_of_atoms": 0.321, "formation_energy_eV_per_atom": -0.23}, {"formula": "NH4CH2O2N", "space_group": "Ibam", "share_of_atoms": 0.282, "formation_energy_eV_per_atom": -0.731, "structure_is_from": "the Materials Project"}, {"formula": "C", "share_of_atoms": 0.269}, {"formula": "NH3", "space_group": "P2_13", "share_of_atoms": 0.103, "formation_energy_eV_per_atom": -0.365, "structure_is_from": "the Materials Project"}, {"formula": "Co", "share_of_atoms": 0.026}], "energy_above_that_mixture_meV_per_atom": 288}, "measured": ["Measured at 99 K: a = 11.588 Å, b = 8.335 Å, c = 8.045 Å and β = 93.22° (Inorganic Chemistry, 2007; COD 4307741). The relaxed volume is 4.2% smaller. In the measured cell, the relaxed fractional coordinates put every atom but H within 0.07 Å of its measured place, and every H within 0.20 Å. A measured place of H is often rough, above all where it was found with X-rays, which hardly see H and put it too near the atom that it is bonded to."], "notes_on_the_results": {"notes": ["DFT reaches this structure both by itself and after a learned potential has taken the relaxation's first steps. No distortion of lower symmetry was looked for, except any that an order of spins or orbitals brings, so the crystal may be unstable against one.", "The strongest bonds, judged by their lengths, form layers, and the shortest contact between those is O–H at 2.35 Å. Between atoms other than H it is C–O at 3.05 Å.", "The band gap is direct, at the zone-boundary point k = (0.5, 0, 0). Here k is in the reciprocal axes of the conventional cell."]}, "run_times": {"relaxation_and_ground_state": ["The learned potential PET-OMat, first guess at the structure, which DFT may not use (78 atoms): 33 s on 4 vCPUs (AMD EPYC).", "r²SCAN+rVV10 single point, 13 runs: from 11 s (78 atoms, 24 k-points, light settings) to 93 s (156 atoms, 18 k-points, spin-polarised, light settings) on 16 vCPUs (AMD EPYC), summing to 9.3 min.", "r²SCAN+rVV10 relaxation, 6 runs (78 atoms, spin-polarised): from 39 s (24 k-points, 2 steps) to 3.3 min (24 k-points, 19 steps) on 16 vCPUs (AMD EPYC), summing to 9.0 min.", "r²SCAN+rVV10 single point with band energies, 3 runs (78 atoms, 60 k-points, spin-polarised): from 75 s (bands at 17 k-points) to 2.1 min (bands at 82 k-points) on 16 vCPUs (AMD EPYC), summing to 4.7 min.", "Together these used 6.2 vCPU-hours."]}}